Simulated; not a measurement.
{"formula": "MgNb3O8", "space_group": "Cm", "property": "band gap and magnetic moments under pressure", "method": {"name": "r²SCAN, from cells of slightly less and more volume with the shape and atoms relaxed, at 0 K", "program": "dft", "known_error": "In our tests of r²SCAN on nine mostly stiff crystals without moments, the gap's dE/d ln V was on average 1.0 eV from the measured one and its dE/dP 7 meV per GPa, though a soft crystal's error per GPa can be many times that, and those tests say nothing of a magnet's slopes."}, "notes": ["The remaining notes are on the crystal's structure and ground state.", "r²SCAN can choose the wrong magnetic order, or give one to a crystal that really has none."], "caution": "The crystal's structure or ground state is in some doubt; see the notes after the results.", "values": {"gap_slope_with_pressure_meV_per_GPa": -34.3, "gap_slope_with_log_volume_eV": 4.5, "least_direct_gap_slope_with_log_volume_eV": 5.69, "log_moment_slope_with_log_volume": 13.4, "hydrostatic_bulk_modulus_GPa": 131}, "structure": {"cell": {"a": 12.598, "b": 3.922, "c": 6.759, "beta": 106.79}, "sites": [["Mg", "2a", 0, 0, 0], ["Nb", "2a", 0.0941, 0, 0.5756], ["Nb", "2a", 0.301, 0, 0.0161], ["Nb", "2a", 0.3999, 0, 0.6035], ["O", "2a", 0.061, 0, 0.3036], ["O", "2a", 0.1474, 0, 0.9294], ["O", "2a", 0.2541, 0, 0.6559], ["O", "2a", 0.3394, 0, 0.3124], ["O", "2a", 0.4478, 0, 0.9309], ["O", "2a", 0.5684, 0, 0.6151], ["O", "2a", 0.8271, 0, 0.0106], ["O", "2a", 0.9385, 0, 0.6456]], "relaxed_in": "r²SCAN", "starting_structure": "a calculated one from the Alexandria database"}, "ground_state": {"method": "r²SCAN", "program": "dft", "energy_above_hull_meV_per_atom": 56, "band_gap_eV": 0.15, "magnetic_order": "antiferromagnetic"}, "notes_on_the_results": {"notes": ["With 1% less and more volume (steps of 0.01 in ln V), and the shape and atoms relaxed, in the same magnetic order, the pressure changes by +1.24 and −1.38 GPa, which is a bulk modulus of 131 GPa. Each 1% of volume changes a by 0.72%, b by 0.03% and c by 0.27%, and the angles too.", "The r²SCAN gap changes by −43 meV when squeezed and by +47 meV when stretched, so dE/d ln V is 4.50 eV and dE/dP is −34.3 meV per GPa.", "The least direct gap changes by −54 meV when squeezed and by +60 meV when stretched, so its dE/d ln V is 5.69 eV and its dE/dP is −43.3 meV per GPa.", "The integral of the spin density's size, which is 0.05 μB per atom, changes by −16.38% when squeezed and by +10.36% when stretched, so d ln m/d ln V is 13.37.", "The remaining notes are on the crystal's structure and ground state.", "In r²SCAN, a gap as narrow as this crystal's is often half the real one, or less."]}, "run_times": {"this_property": ["r²SCAN relaxation in a fixed cell, 11 runs (24 atoms, 140 k-points, spin-polarised): from 62 s (3 steps) to 2.3 min (6 steps) on 16 vCPUs, summing to 18 min.", "r²SCAN single point with band energies, 3 runs (24 atoms, 140 k-points, bands at 201 k-points, spin-polarised): 98 s to 1.8 min each on 16 vCPUs (AMD EPYC), summing to 5.2 min.", "Together these used 6.3 vCPU-hours."]}}